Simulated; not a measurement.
{"formula": "LaTaO4", "space_group": "I4_1/a", "property": "band gap under pressure", "method": {"name": "r²SCAN, from cells of slightly less and more volume with the shape and atoms relaxed, at 0 K", "program": "dft", "known_error": "In our tests of r²SCAN on nine mostly stiff crystals without moments, the gap's dE/d ln V was on average 1.0 eV from the measured one and its dE/dP 7 meV per GPa, though a soft crystal's error per GPa can be many times that."}, "notes": ["The slopes leave out spin–orbit coupling, which can change them.", "The remaining notes are on the crystal's structure and ground state.", "In a wide-gap oxide of Ti, V, Nb, Ta, Mo or W, the gap in r²SCAN is typically 0 to 15% below the measured edge of absorption, by our tests."], "caution": "Some of these results are doubtful; see the notes after them.", "structure": {"origin_choice": 2, "cell": {"a": 5.408, "c": 11.606}, "sites": [["La", "4a", 0, 0.25, 0.125], ["Ta", "4b", 0, 0.25, 0.625], ["O", "16f", 0.1621, 0.0079, 0.7116]], "relaxed_in": "r²SCAN", "starting_structure": "a calculated one from the Alexandria database"}, "values": {"gap_slope_with_pressure_meV_per_GPa": null, "gap_slope_with_log_volume_eV": null, "least_direct_gap_slope_with_log_volume_eV": null, "hydrostatic_bulk_modulus_GPa": 117}, "ground_state": {"method": "r²SCAN", "program": "dft", "energy_above_hull_meV_per_atom": 13, "band_gap_eV": 5.21, "band_gap_with_spin_orbit_eV": 5.17, "magnetic_order": "none"}, "notes_on_the_results": {"notes": ["With 2% less and more volume (steps of 0.02 in ln V), and the shape and atoms relaxed, the pressure changes by +2.44 and −2.26 GPa, which is a bulk modulus of 117 GPa. Each 1% of volume changes a by 0.26% and c by 0.48%.", "The r²SCAN gap changes by +7 meV when squeezed and by −23 meV when stretched. Those make no single slope. The squeezed side alone gives a dE/d ln V of −0.37 eV and the stretched side −1.14, and neither counts as a result.", "The least direct gap changes by +7 meV when squeezed and by −16 meV when stretched. Those make no single slope. The squeezed side alone gives a dE/d ln V of −0.37 eV and the stretched side −0.81, and neither counts as a result.", "In this method a strain lowers the structure's energy, so it is mechanically unstable, and these results are for it with its symmetry kept.", "The remaining notes are on the crystal's structure and ground state.", "The crystal lies 13 meV per atom above another structure of this formula, a measured one (COD 1528966) in space group P2_1/c."]}, "run_times": {"this_property": ["r²SCAN relaxation in a fixed cell, 5 runs (12 atoms, 245 k-points): from 5 s (1 step) to 11 s (4 steps) on 16 vCPUs (AMD EPYC), summing to 39 s.", "r²SCAN single point with band energies, 3 runs (12 atoms, 75 k-points, bands at 29 k-points): 8 to 11 s each on 4 vCPUs (AMD EPYC), summing to 29 s.", "Together these used 12 vCPU-minutes."]}}